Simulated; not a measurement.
{"material": "amorphous Sb₆₀Se₃₀Te₁₀", "nominal_atomic_percent": {"Sb": 60.0, "Se": 30.0, "Te": 10.0}, "how_its_cells_were_made": "A learned potential (a NEP) cooled 6 melts of about 100 atoms (starting temperature 1200 K) at 0.7 to 2.1 K/ps, under 0.3 GPa, and another, PET-MAD, annealed them. VASP, in r²SCAN+rVV10 without spin, then relaxed each glass's atoms and volume at 0 K. The melts were cooled under a load, which was chosen to bring six trial glasses near their measured densities. So fast a quench leaves more disorder than a real glass has, and the composition may really crystallise or unmix.", "cell": "Number 1 of 5. One cell's values scatter about the glass's.", "atoms_in_the_cell": {"Sb": 60, "Se": 30, "Te": 10}, "structure": {"method": "A learned potential's quench, last relaxed in r²SCAN+rVV10 by our DFT code.", "cubic_cell_side_angstrom": 14.606, "positions_angstrom": {"Sb": [[6.68, 0.43, 9.93], [10.78, 13.53, 3.26], [6.22, 13.83, 5.17], [2.22, 8.18, 9.13], [5.03, 8.85, 0.39], [1.7, 6.81, 5.17], [12.83, 3.25, 11.49], [7.33, 5.66, 11.72], [10.81, 11.96, 12.4], [4.78, 4.87, 1.58], [5.05, 6.4, 5.49], [3.29, 9.95, 3.77], [0.81, 11.9, 12.45], [14.51, 5.24, 3.44], [1.86, 0.44, 5.86], [0.28, 8.64, 11.22], [1.54, 11.11, 1.79], [14.33, 13.95, 7.51], [8.02, 10.12, 9.87], [12.91, 9.07, 7.6], [9.97, 2.65, 11.38], [6.18, 7.19, 9.49], [7.44, 13.96, 13.72], [10.57, 1.36, 0.67], [7.31, 7.58, 4.09], [2.57, 13.05, 10.43], [8.91, 6.01, 5.9], [4.23, 2.97, 12.93], [6.7, 5.12, 7.57], [8.74, 11.44, 14.38], [12.38, 1.72, 5.47], [9.89, 12.52, 6.71], [0.4, 13.8, 3.67], [10.98, 0.94, 9.22], [10.82, 6.37, 2.09], [10.97, 5.47, 13.95], [8.81, 3.53, 14.25], [13.09, 0.39, 11.21], [7.04, 10.02, 5.67], [12.54, 10.01, 1.98], [8.42, 3.54, 4.46], [13.63, 11.02, 10.14], [0.02, 6.69, 7.5], [1.71, 5.74, 13.39], [1.19, 11.61, 8.32], [3.63, 5.77, 10.05], [5.42, 11.3, 9.1], [1.3, 1.31, 14.38], [0.49, 3.83, 8.2], [10.8, 8.85, 11.34], [11.02, 7.32, 8.91], [8.23, 2.23, 7.15], [5.43, 1.72, 6.43], [12.53, 5.86, 5.49], [12.74, 6.72, 11.16], [5.23, 13.06, 0.79], [1.0, 8.58, 0.4], [8.79, 7.76, 13.11], [3.34, 11.21, 14.16], [4.73, 0.71, 2.6]], "Se": [[0.24, 3.06, 5.68], [8.95, 9.58, 7.44], [10.97, 3.28, 3.81], [2.22, 1.15, 2.32], [3.44, 0.48, 13.19], [8.64, 14.6, 1.85], [4.07, 6.72, 12.94], [7.3, 12.88, 7.41], [1.83, 3.66, 11.73], [2.29, 4.3, 0.95], [5.87, 13.2, 11.61], [5.82, 2.41, 0.97], [6.17, 2.66, 11.24], [3.01, 4.45, 7.74], [9.37, 12.41, 10.25], [4.7, 4.16, 4.07], [13.84, 7.18, 1.79], [9.45, 11.53, 4.32], [14.53, 13.72, 14.15], [0.89, 9.21, 4.78], [10.35, 0.07, 12.92], [9.21, 4.84, 10.1], [3.37, 7.72, 2.16], [9.62, 0.41, 5.71], [13.31, 9.63, 14.11], [7.18, 9.89, 12.86], [10.17, 8.87, 1.74], [11.64, 12.34, 1.12], [4.5, 0.55, 8.57], [13.44, 1.07, 2.91]], "Te": [[13.09, 12.27, 5.27], [13.17, 3.75, 14.27], [1.0, 0.86, 9.88], [6.14, 10.87, 2.33], [3.63, 12.68, 5.57], [3.73, 9.93, 10.99], [8.12, 5.46, 1.71], [4.74, 9.24, 7.16], [11.68, 3.35, 7.9], [11.7, 8.52, 5.09]]}}, "density": {"method": "The volume that VASP's r²SCAN+rVV10 gave after the learned potential's quench.", "known_error": "It was about 4% under the measured density in 32 chalcogenide glasses and films.", "g_per_cm3": 5.84}, "thermal_conductivity": {"method": "Calculated by the harmonic theory of Allen and Feldman, in r²SCAN+rVV10 without spin, by our plane-wave PAW DFT code. That relaxed the cell's atoms again at its volume, to 0.003 eV/Å, and found its force constants by perturbation theory, at 300 eV and Γ. They were interpolated to 4×4×4 wavevectors. The long-ranged forces of the Born charges are left out in this cell, where the filled and empty levels at that k-point, which may be a defect's, lie within 0.5 eV, and the levels there are smeared by 0.05 eV. A mode's diffusivity sums its couplings to the others by the heat flux, and we gave that sum's delta function a Gaussian's standard deviation of 0.3 meV, which is four spacings of the lower half of the modes. The modes have Bose–Einstein statistics, and the structure is frozen at every temperature. Anharmonicity, the long free paths of sound waves, any electrons' heat and a film's interfaces are left out.", "known_error": "It usually reads low, and it failed its check on changes. For about 35 chalcogenide glasses and films at room temperature, it gave a median of about 0.75 of the measured value, and 0.6 to 1.15 for eight in ten. Most bulk selenides read about 0.7, as did Ge₂Sb₂Te₅, the best-measured film, while one laboratory's films and two Te-rich glasses mostly read high. It followed the changes among bulk Ge–Ga–Se glasses, but among like tellurides it did worse than assuming none. Other temperatures are unchecked, and many such glasses soften or crystallise below 600 K.", "at_300_k_w_per_m_k": 0.184, "along_x_y_and_z_at_300_k_w_per_m_k": [0.17, 0.184, 0.199], "by_temperature_w_per_m_k": {"100 K": 0.17, "150 K": 0.178, "200 K": 0.182, "250 K": 0.183, "300 K": 0.184, "400 K": 0.185, "500 K": 0.185, "600 K": 0.185}}, "notes_on_the_results": {"remarks": ["3 of the 6 melts showed Bragg peaks at first, and ended amorphous only when cooled again, faster.", "One melt gave no relaxation. The relaxation stalled."]}, "run_times": ["r²SCAN+rVV10 relaxation, perturbation theory and Allen–Feldman sums in our DFT code (100 atoms): 1,007 s on 16 vCPUs (AMD EPYC)."]}